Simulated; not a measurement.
{"formula": "Ga3VO7", "space_group": "R3m", "property": "infrared spectrum", "method": {"name": "r²SCAN, from the harmonic vibrations at Γ and the Born charges", "program": "dft", "known_error": "In our tests of r²SCAN on 200 measured infrared and Raman lines of 41 crystals, half of the frequencies were within 1.6% and nine in ten within 7%, soft ones worst, but no intensity was compared with a measurement."}, "notes": ["By symmetry, the optical modes are 7A1 + 10E, seen in both Raman and infrared spectra; and 3A2, seen in neither.", "Only a few kinds of bond are examined in naming a mode's motion, so it may also stretch others.", "The lines are at their harmonic, transverse frequencies. Stability away from Γ wasn't calculated. Intensities are areas, averaged over directions and for a mole of the formula as it's written. A relative one has the largest as 100, and is null where symmetry forbids the line. Brackets give the direction of the field that is absorbed. Only the main shares of the kinetic energy are given.", "The remaining notes are on the crystal's structure and ground state.", "In our tests on thirteen oxides of pentavalent V, the gap in r²SCAN was from 13% narrower than the measured one to 30% wider, and more often wider."], "values": {"infrared_active_lines": 17, "strongest_line_cm-1": 957, "its_intensity_km_per_mol": 2740, "total_intensity_km_per_mol": 9323, "highest_polar_longitudinal_frequency_cm-1": 1042, "lines": [{"frequency_cm-1": 37, "symmetry": "A2", "relative_intensity": null, "raman_active": false, "kinetic_energy": "O 85%"}, {"frequency_cm-1": 109, "symmetry": "E (⊥ c)", "relative_intensity": 3, "raman_active": true, "kinetic_energy": "O 60%, Ga 21%, V 19%"}, {"frequency_cm-1": 169, "symmetry": "E (⊥ c)", "relative_intensity": 0, "raman_active": true, "kinetic_energy": "Ga 71%, O 27%"}, {"frequency_cm-1": 190, "symmetry": "A2", "relative_intensity": null, "raman_active": false, "kinetic_energy": "Ga 83%, O 17%"}, {"frequency_cm-1": 209, "symmetry": "A1 (∥ c)", "relative_intensity": 0, "raman_active": true, "kinetic_energy": "Ga 71%, O 17%"}, {"frequency_cm-1": 238, "symmetry": "E (⊥ c)", "relative_intensity": 25, "raman_active": true, "kinetic_energy": "O 77%, Ga 23%"}, {"frequency_cm-1": 292, "symmetry": "A1 (∥ c)", "relative_intensity": 5, "raman_active": true, "kinetic_energy": "O 83%, V 15%"}, {"frequency_cm-1": 311, "symmetry": "E (⊥ c)", "relative_intensity": 5, "raman_active": true, "kinetic_energy": "Ga 83%"}, {"frequency_cm-1": 339, "symmetry": "E (⊥ c)", "relative_intensity": 7, "raman_active": true, "kinetic_energy": "O 93%"}, {"frequency_cm-1": 362, "symmetry": "E (⊥ c)", "relative_intensity": 9, "raman_active": true, "kinetic_energy": "O 91%"}, {"frequency_cm-1": 370, "symmetry": "A1 (∥ c)", "relative_intensity": 4, "raman_active": true, "kinetic_energy": "O 73%, Ga 27%"}, {"frequency_cm-1": 383, "symmetry": "A1 (∥ c)", "relative_intensity": 19, "raman_active": true, "kinetic_energy": "O 38%, Ga 35%, V 27%"}, {"frequency_cm-1": 424, "symmetry": "E (⊥ c)", "relative_intensity": 5, "raman_active": true, "kinetic_energy": "O 45%, V 29%, Ga 26%"}, {"frequency_cm-1": 520, "symmetry": "E (⊥ c)", "relative_intensity": 75, "raman_active": true, "kinetic_energy": "O 88%"}, {"frequency_cm-1": 541, "symmetry": "A2", "relative_intensity": null, "raman_active": false, "kinetic_energy": "O 98%"}, {"frequency_cm-1": 573, "symmetry": "A1 (∥ c)", "relative_intensity": 56, "raman_active": true, "kinetic_energy": "O 79%"}, {"frequency_cm-1": 652, "symmetry": "E (⊥ c)", "relative_intensity": 0, "raman_active": true, "kinetic_energy": "O 98%"}, {"frequency_cm-1": 803, "symmetry": "A1 (∥ c)", "relative_intensity": 12, "raman_active": true, "kinetic_energy": "O 83%, V 16%", "motion": "stretches V–O"}, {"frequency_cm-1": 957, "symmetry": "E (⊥ c)", "relative_intensity": 100, "raman_active": true, "kinetic_energy": "O 76%, V 24%", "motion": "stretches V–O"}, {"frequency_cm-1": 1014, "symmetry": "A1 (∥ c)", "relative_intensity": 13, "raman_active": true, "kinetic_energy": "O 96%", "motion": "stretches V–O"}]}, "structure": {"cell": {"a": 8.074, "c": 6.941}, "sites": [["Ga", "9b", 0.1253, 0.8747, 0], ["V", "3a", 0, 0, 0.594], ["O", "3a", 0, 0, 0.8521], ["O", "9b", 0.2031, 0.7969, 0.774], ["O", "9b", 0.2201, 0.7799, 0.1869]], "relaxed_in": "r²SCAN", "starting_structure": "a calculated one, made by putting other elements into a structure from the Materials Project or the Crystallography Open Database and relaxing it with the learned potential PET-OMat"}, "ground_state": {"method": "r²SCAN", "program": "dft", "energy_above_hull_meV_per_atom": 22, "magnetic_order": "none"}, "notes_on_the_results": {"notes": ["The Born charges, as means over directions and each element's atoms, are 3.41 for Ga, 4.07 for V and −2.04 for O. A line's dipole needn't follow from the mean Born charges, since their principal values run from −3.99 to −0.88 for O."]}, "run_times": {"this_property": ["r²SCAN DFPT Γ-point phonons, permittivity and Born charges with their ground state (11 atoms, 100 k-points, further k-points of its own for the field's response): 16 s on 16 vCPUs (AMD EPYC)."]}}